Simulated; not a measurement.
{"formula": "AcGaZrO5", "space_group": "C2/c", "property": "band gap", "method": {"name": "HSE06, without phonons or spin–orbit coupling, but for the values that name the coupling", "program": "dft", "known_error": "In our tests on crystals other than halides to which it gave 4 to 6 eV, HSE06 missed 14 measured band gaps by 0.4 eV on average, nearly always too narrow, and 28 edges of absorption by as much, either way."}, "notes": ["HSE06's band edges were sought on its k-mesh, at points where the ground state's bands lie at or near their edges, and where its own levels pointed to a narrower gap. So a place that symmetry doesn't fix is usually taken from those bands, and is only rough.", "The change that spin–orbit coupling makes to the gap is from HSE06 made self-consistent with it.", "Coordinates of k are in the reciprocal axes of the conventional cell."], "values": {"band_gap_eV": 5.59, "gap_type": "indirect", "valence_top_at": "near k = (0.29, 0, −0.15)", "conduction_bottom_at": "Γ", "least_direct_gap_eV": 5.68, "least_direct_gap_at": "Γ", "band_gap_with_spin_orbit_eV": 5.56, "gap_type_with_spin_orbit": "direct, or nearly so", "least_direct_gap_with_spin_orbit_eV": 5.56}, "structure": {"cell": {"a": 6.951, "b": 9.544, "c": 7.52, "beta": 111.51}, "sites": [["Ga", "4e", 0, 0.3174, 0.25], ["Ac", "4e", 0, 0.6657, 0.25], ["Zr", "4a", 0, 0, 0], ["O", "4e", 0, 0.9215, 0.25], ["O", "8f", 0.1053, 0.2056, 0.1065], ["O", "8f", 0.1848, 0.4395, 0.4214]], "relaxed_in": "r²SCAN", "starting_structure": "a calculated one from the Alexandria database"}, "ground_state": {"method": "r²SCAN", "program": "dft", "energy_above_hull_meV_per_atom": 20, "band_gap_eV": 4.58, "band_gap_with_spin_orbit_eV": 4.57, "magnetic_order": "none"}, "notes_on_the_results": {"notes": ["At their nearest, the two edges' k-points lie 0.26 Å⁻¹ apart."]}, "run_times": {"this_property": ["HSE06 single point with band energies, 2 runs (16 atoms): 21 s (18 k-points, bands at 1 k-point) and 31 s (24 k-points, bands at 4 k-points) on 16 vCPUs (Intel Xeon).", "HSE06+SOC single point with band energies (16 atoms, 18 k-points, bands at 1 k-point): 5.3 min on 32 vCPUs (Intel Xeon).", "Together these used 3.0 vCPU-hours."]}}